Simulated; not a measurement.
{"formula": "MgCoF5", "space_group": "C2/c", "property": "lattice thermal conductivity", "of": {"temperature_K": 300}, "method": {"name": "harmonic phonons by finite displacements in r²SCAN+U", "program": "Our DFT code for the forces and phonopy 4.13 for the interpolation, with our own scripts for the force constants and sums", "known_error": "In our tests of r²SCAN, 11 of 136 crystals with a measured structure had an imaginary mode, and in 7 crystals whose lowest mode was at 20i to 73i cm⁻¹, VASP's lay within 9 cm⁻¹ of it."}, "notes": ["Its magnetic state has less symmetry than its space group, as has any distortion that comes with it, which can split modes, and where it makes two kinds of one named point, the softer is listed.", "Wavevectors q are in the reciprocal axes of the conventional cell.", "The remaining notes are on the crystal's structure and ground state.", "In our tests on five chlorides and bromides, the gap in r²SCAN with a U was up to 1.5 eV too narrow. We have tested no fluoride, whose gap may be several eV too narrow.", "r²SCAN+U can choose the wrong magnetic order, or give one to a crystal that really has none."], "values": {"conductivity_W_per_m_K": null}, "structure": {"cell": {"a": 8.385, "b": 6.11, "c": 7.275, "beta": 116.06}, "sites": [["Mg", "4e", 0, 0.4682, 0.25], ["Co", "4a", 0, 0, 0], ["F", "4e", 0, 0.1259, 0.25], ["F", "8f", 0.0223, 0.3072, 0.955], ["F", "8f", 0.2413, 0.0366, 0.6326]], "relaxed_in": "r²SCAN+U (U = 2.3 eV on Co)", "starting_structure": "a calculated one from the Materials Project"}, "ground_state": {"method": "r²SCAN+U", "program": "our DFT code", "energy_above_hull_meV_per_atom": 37, "magnetic_order": "antiferromagnetic"}, "notes_on_the_results": {"notes": ["No conductivity was calculated, since the Boltzmann equation needs every phonon to be real.", "There are imaginary modes at 3 of the 8 wavevectors that were calculated. The lowest calculated mode is 73i cm⁻¹ at q = (1/2, 1/2, 0). It has 49% of its kinetic energy on F, 27% on Co and 24% on Mg, and moves the atoms mostly along c. So the crystal would distort at 0 K, unless zero-point motion prevents it. Heat can make such a structure stable, which harmonic phonons can't show."]}, "run_times": {"this_property": ["Our DFT code, r²SCAN+U single point, 207 runs (spin-polarised): from 29 s (28 atoms, 64 k-points) to 2.1 min (56 atoms, 32 k-points) on 16 vCPUs, summing to 4.0 h.", "Our DFT code, PBEsol+U single point, 3 runs (28 atoms, spin-polarised): from 10 s (30 k-points) to 25 s (120 k-points) on 16 vCPUs (AMD EPYC), summing to 46 s.", "Our DFT code, PBEsol+U search for the lowest filling of the orbitals (28 atoms, 8 k-points, spin-polarised, light settings): 13 s on 4 vCPUs (AMD EPYC).", "Our DFT code, PBEsol+U relaxation (28 atoms, 30 k-points, spin-polarised, 10 steps): 26 s on 16 vCPUs (AMD EPYC).", "Our DFT code, PBEsol+U single point with band energies, 2 runs (28 atoms, 120 k-points, spin-polarised): 32 s (bands at 75 k-points) and 42 s (bands at 116 k-points) on 16 vCPUs (AMD EPYC).", "Our DFT code, PBEsol+U DFPT permittivity and Born charges with their ground state (28 atoms, 60 k-points, further k-points of its own for the field's response, spin-polarised): 2.4 min on 16 vCPUs (Intel Xeon).", "phonopy, phonon spectrum and thermal properties from given force constants (14 atoms): 8 s on 4 vCPUs (AMD EPYC).", "phonopy, phonon density of states from given force constants (14 atoms): 5 s on 4 vCPUs (AMD EPYC).", "Together these used 65 vCPU-hours."]}}